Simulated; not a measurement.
{"formula": "Cu2MnGeS4", "space_group": "Pmn2_1", "property": "magnetic ground state among collinear orders", "method": {"name": "r²SCAN", "program": "dft", "known_error": "On insulators without a U in our tests, it told rightly whether a magnet has a net moment or is an antiferromagnet in 124 of 135, missed measured ordered moments by 0.4 μB on average, and gave an order to 9 of 22 that really have none."}, "notes": ["The moments are spins alone, and a site's is that within a sphere whose radius is about 0.4 of its atom's shortest bond."], "caution": "Some of these results are doubtful; see the notes after them.", "structure": {"cell": {"a": 7.569, "b": 6.467, "c": 6.216}, "sites": [["Cu", "4b", 0.2496, 0.1734, 0], ["Mn", "2a", 0, 0.3399, 0.494], ["Ge", "2a", 0, 0.6731, 0.9935], ["S", "2a", 0, 0.343, 0.8823], ["S", "2a", 0, 0.6866, 0.3552], ["S", "4b", 0.2385, 0.8402, 0.8669]], "relaxed_in": "r²SCAN", "starting_structure": "a calculated one from the Materials Project"}, "values": {"magnetic_order": "antiferromagnetic", "kind_of_order_is_decided_in_this_method": true, "net_moment_μB_per_formula_unit": 0.0, "site_moments_μB": {"Mn": [4.15, -4.15]}, "list_of_orders": [{"order": "the ground state's order (spins opposed in half of the Mn–Mn pairs at 5.32 Å, all at 6.22 Å and none at 6.47 Å)", "energy_meV_per_magnetic_atom": -7.1}, {"order": "spins opposed in half of the Mn–Mn pairs at 5.32 Å, none at 6.22 Å and all at 6.47 Å", "energy_meV_per_magnetic_atom": -5.3}, {"order": "spins opposed in half of the Mn–Mn pairs at 5.32 Å, none at 6.22 Å and none at 6.47 Å", "energy_meV_per_magnetic_atom": -5.3}, {"order": "spins opposed in half of the Mn–Mn pairs at 5.32 Å, all at 6.22 Å and all at 6.47 Å", "energy_meV_per_magnetic_atom": -3.3}, {"order": "spins opposed in all of the Mn–Mn pairs at 5.32 Å, none at 6.22 Å and all at 6.47 Å", "energy_meV_per_magnetic_atom": -2.4}, {"order": "parallel spins", "energy_meV_per_magnetic_atom": 0}]}, "measured": ["The measured magnetic order of its Mn atoms is antiferromagnetic, at low temperature (quoted by Messegee et al., “Multifunctional Cu2TSiS4 (T = Mn and Fe): Polar Semiconducting Antiferromagnets with Nonlinear Optical Property”).", "A real order can be non-collinear, or repeat over a longer distance than any of the few arrangements that are calculated."], "ground_state": {"method": "r²SCAN", "program": "dft", "energy_above_hull_meV_per_atom": 0}, "notes_on_the_results": {"notes": ["By their coarse meshes of k-points, the list's energies can be several meV off.", "Spins are opposed in half of the Mn–Mn pairs at 5.32 Å and in all at 6.22 Å. The spins form alternating (101) layers, 4.8 Å apart.", "This is the lowest state found from eight collinear starts. The list's distances and energies, per Mn, are from rougher runs with fewer k-points, on the structure relaxed from parallel spins. With the full k-points, and relaxed only where that promised a gain, this state lies 6.8 meV per Mn below parallel spins. The list leaves out further states, from −1.7 up.", "Without a U, the gap in r²SCAN of a compound with moments on an open d shell can be several times too narrow."]}}